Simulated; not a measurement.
{"formula": "Sc2ZrAg", "space_group": "P4/mmm", "property": "orbital make-up of the electronic states", "method": {"name": "r²SCAN, with Löwdin's projections of the states", "program": "our DFT code", "known_error": "In our tests on 61 crystals, our DFT code and VASP agreed within 0.05 eV on a centre and 1 point on a share nine times in ten, but another choice of orbitals often changes a share by 10 to 60% of itself, and typically moves a centre by 0.1 eV, or by 0.3 for an early metal's d and 0.7 for a metal's p."}, "notes": ["Our DFT code projects the states on free atoms' orbitals, made orthogonal by Löwdin's method, and our own script averages over energy, so counts and shares are approximate.", "A shell's centre is the mean energy of the middle 80% of its filled states, over all its element's atoms, and its marks are the means around their 10% and 90% points. Its count includes its share of the bonds, so a formally empty shell has one too.", "Energies are from the Fermi level, and states are counted down to −12 eV, or −17 for Sc 3d and Zr 4d. A shell may have gaps between its marks, so its centre is a mean and needn't be a level. Weight in a distant band can pull a mark far out, and the centre too.", "Densities of states are of both spins, and are converged to about 5%, except beside narrow peaks and in dips. Those at the Fermi level are averaged over about 0.1 eV, so beside a steep edge they take in its tail.", "The rest of the states lies in shells that aren't named, such as most elements' outer s, or in no orbital, as between the atoms. Most metals' empty p shells aren't projected on, so their neighbours' counts and shares take in part of that weight.", "The d shell of Sc is wide enough to take in part of the neighbours' states, so its weight in the filled states and at the Fermi level can be too high."], "structure": {"cell": {"a": 3.243, "c": 8.317}, "sites": [["Sc", "2g", 0, 0, 0.2697], ["Zr", "1c", 0.5, 0.5, 0], ["Ag", "1d", 0.5, 0.5, 0.5]], "relaxed_in": "r²SCAN", "starting_structure": "a calculated one from the Alexandria database"}, "values": {"filled_shells": {"Sc 3d": {"electrons_per_atom": 1.8, "centre_eV": -1.12, "lower_mark_eV": -3.8, "upper_mark_eV": -0.2}, "Zr 4d": {"electrons_per_atom": 3.3, "centre_eV": -1.02, "lower_mark_eV": -2.1, "upper_mark_eV": -0.3}, "Ag 4d": {"electrons_per_atom": 9.8, "centre_eV": -5.22, "lower_mark_eV": -5.7, "upper_mark_eV": -4.6}}, "states_at_the_fermi_level_per_eV_per_atom": 1.0, "mean_states_per_eV_per_atom_in_ranges_from_the_fermi_level": {"−1.5 to 0 eV": 1.0, "−0.3 to 0 eV": 1.02, "0 to 0.3 eV": 1.1, "0 to 1.5 eV": 1.1}, "shares_at_the_fermi_level_percent": {"Sc 3d": 50, "Zr 4d": 28, "Ag 4d": 1, "the rest": 20}, "states_at_the_fermi_level_per_eV_per_atom_of_its_element": {"Sc 3d": 1.01, "Zr 4d": 1.14, "Ag 4d": 0.039}}, "ground_state": {"method": "r²SCAN", "program": "our DFT code", "energy_above_hull_meV_per_atom": 29, "magnetic_order": "none"}, "notes_on_the_results": {"notes": ["Within 1.5 eV of the Fermi level the density of states, per eV and atom and averaged over about 0.1 eV, is highest (1.62) at +1.30 eV. Within 1.5 eV of the Fermi level it is lowest (0.64) at +0.55 eV."]}, "run_times": {"this_property": ["Our DFT code, r²SCAN single point with density of states (4 atoms, 605 k-points, 3,200-point k-mesh for the density of states): 19 s on 4 vCPUs (AMD EPYC)."]}}